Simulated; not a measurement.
{"what": "One F atom of 25 eV hits bare Si(100), with buckled dimers (p(2×2)), after adding 13.5 F per nm², along the normal, as an ion from a plasma would", "aimed_at": "point 1 of an evenly scattered sequence", "series": "Other records change one of the energy, the projectile, the angle, the aim and the surface.", "method": "Born–Oppenheimer dynamics on r²SCAN forces from plane-wave PAW DFT in VASP, at a cutoff of 400 eV, with the PAW files Si_GW, H_GW and F_GW_new, the Γ point, Gaussian smearing of 0.08 eV and no dipole correction. Our script moved the atoms by velocity Verlet, with a varying time step. The slab was relaxed in r²SCAN, to forces of 0.04 eV/Å, and starts at rest, with no thermal or zero-point motion. The F arrives as a neutral atom with 25 eV far from the surface, and stands for an ion that has been neutralised on its way in. It starts spin-polarised, and the total spin is free to change. The atoms at the slab's back are on weak springs, with friction and a mass of at least 16 daltons, so that they take up the shock as a deep solid would. Atoms over 6.1 Å to the side of the first contact have a weaker friction, which takes up what would have spread sideways, unless the projectile has touched them or they're off their sites. Spin-polarised states are tried as atoms come loose. They're also tried every 70 steps while a bond is broken. From 20 fs on, up to 32 more trials come every four steps while a recoil of B, C, N, O, S, Se, Mo or W that has been torn from its bonds has no moment, or has come back with a high spin (when a lower one is tried), and up to 20 of them every ten steps while a bond is broken and there's no spin. A torn recoil counts as loose. If a trial's state is lower, and the atom or group that gains the moment is loose, that gets the difference back as motion, having been pulled back by too high a state. Otherwise the difference is lost. Whatever comes clear of the slab is taken out of the cell, and its energy is corrected for the rest of its way by calculating it and the slab apart. The run ends 60 fs after the last atom had 1 eV or was on its way out, or at a limit of time or steps. It goes on for up to 510 fs after the hardest collision while a halogen, or a projectile heavier than He, is driven in and most of the energy is potential, since it may then rebound. If a bond has changed, an atom other than H is over 2 Å from its place, or the slab has gained or lost an atom, it's then relaxed with its back held, which is a sudden quench.", "surface": "The slab was cut from the bulk crystal, with 7 atomic layers and an H-capped back. The lowest 2 layers and their H are held. The p(2×2) buckling stands in for the real face's closely related c(4×2). The modified layer is the lowest of 15,369 structures that a search on learned potentials tried, of which r²SCAN+rVV10 in our DFT code relaxed and ranked the best. It needn't be the form that a plasma leaves. For this impact it was repeated sideways, to 2 times the area. The cell is Si₁₁₂F₃₂H₃₂, over 236 Å², and 10.9 Å thick. Here only 64 atoms count as its back, and the rest are free. Before the impact, as judged by distance, 32 of the cell's 32 F atoms are already bonded to the host (as 4 SiF, 8 SiF₂ and 4 SiF₃).", "known_errors": "This is one trajectory, and no yield or mean. The first collision changes smoothly with the aim and the energy, but what leaves and what damage stays can change wholly with a shift of a few tenths of an Å, as a real surface's vibrations would bring. The surface is undamaged, where one under a plasma is soon disordered. The electrons stay in their ground state, so an ion's neutralisation energy and any heating of the electrons are left out. Along the part of its path that lies no more than 1 Å outside the slab, Lindhard and Scharff's formula puts the projectile's loss to them at 1.4 eV (6% of its energy), which is only a rough guide for so slow an atom. The usual cells' sizes and frictions were tested with the learned potential NEP89 and a ZBL repulsion, on 780 impacts of Ar at 25 to 75 eV on 13 surfaces, against cells of about 800 to 1,500 atoms, which for the amorphous ones were wider but no deeper. The projectile's fate was the same in 97%, and the energy that it kept differed by a mean 0.4% of the impact's. Where either cell lost an atom off its top, both lost as many in about 70%. The counts of broken bonds differed by 28% of their mean. This sort of impact hasn't been checked against measurements.", "depths": "Depths count down from the host's top, which is the highest atom of its own elements in the slab at rest, outside any loose molecule, and are negative above that. Bonds are judged by distance.", "first_atoms_near_the_line_of_flight_in_r²SCAN": [{"atom": "F", "depth_Å": -0.98, "off_the_line_by_Å": 0.72, "bonded_to": "1 Si", "its_shortest_bond_Å": 1.6}, {"atom": "Si", "depth_Å": 0.19, "off_the_line_by_Å": 1.81, "bonded_to": "3 Si and 1 F", "its_shortest_bond_Å": 1.6, "Bader_charge_e": 0.87}, {"atom": "F", "depth_Å": 0.81, "off_the_line_by_Å": 1.44, "bonded_to": "1 Si", "its_shortest_bond_Å": 1.62, "Bader_charge_e": -0.86}, {"atom": "Si", "depth_Å": 2.35, "off_the_line_by_Å": 1.8, "bonded_to": "4 Si", "its_shortest_bond_Å": 2.33}], "the_trajectory_in_r²SCAN": {"fs": 431, "steps": 226, "the_projectile's_greatest_depth_Å": 1.69, "its_closest_approaches_Å": {"F": 1.17, "Si": 1.48}, "greatest_kinetic_energy_of_one_of_the_slab's_atoms_eV": {"Si": {"in_the_trajectory": 8.32, "from_a_head-on_collision_of_two_free_atoms": 24.07}, "F": {"in_the_trajectory": 5.19, "from_a_head-on_collision_of_two_free_atoms": 25.0}}, "where_the_energy_is_at_the_end_eV": {"the_motion_of_all_that_left": 0.0, "the_motion_of_all_that_stayed": 8.11, "potential_energy": 8.16, "taken_up_by_friction": 8.74, "lost_in_changes_of_electronic_state": 0.23, "lost_by_the_total's_error": -0.24}, "some_steps": {"columns": ["fs", "the projectile's depth, Å", "its kinetic energy, eV", "its nearest atom, Å", "the slab's kinetic energy, eV", "the potential energy, eV"], "rows": [[0.6, -3.74, 25.21, "F 2.85", 0.0, -0.21], [4.5, -3.11, 25.13, "F 2.25", 0.0, -0.16], [8.4, -2.48, 24.17, "F 1.67", 0.01, 0.78], [13.1, -1.81, 15.41, "F 1.20", 1.29, 8.29], [15.1, -1.59, 12.13, "F 1.18", 3.34, 9.53], [18.9, -1.27, 12.95, "F 1.50", 6.49, 5.51], [24.3, -0.9, 13.34, "F 1.83", 8.52, 3.1], [29.8, -0.58, 10.65, "F 1.51", 7.64, 6.7], [58.9, 0.26, 4.61, "F 1.70", 9.99, 10.37], [151.2, 1.02, 0.63, "Si 1.87", 9.55, 13.63], [262.5, 1.32, 0.1, "Si 1.74", 10.49, 9.91], [431.3, 1.43, 0.01, "Si 1.66", 8.09, 8.16]]}}, "the_hardest_collision": {"about": "The step with the greatest force on the projectile, before anything had left. Its potential energy counts from the slab at rest and the projectile far away, and is a single point in each method on r²SCAN's structures. ", "fs": 15.1, "depth_Å": -1.59, "nearest_atom": "F", "distance_Å": 1.18, "r²SCAN_force_eV_per_Å": 32.8, "the_projectile's_kinetic_energy_eV": 12.13, "potential_energy_eV": {"r²SCAN": 9.53, "r²SCAN+rVV10": 9.45, "PBEsol": 8.61, "RPBE": 9.62, "HSE06": 9.65}, "the_methods'_spread": "1.04 eV, which is 4% of the impact's energy"}, "afterwards": {"about": "The slab was relaxed in r²SCAN to forces of 0.07 eV/Å, which can leave a few tenths of an eV of strain. The lasting energy is that of this slab over the untouched slab's and the free projectile's. The other methods' are single points on r²SCAN's structures. One k-point couples the damage to its periodic images, so each method's value includes +0.19 eV, by which a shifted 2×2 mesh changes r²SCAN's on the same structures.", "methods_on_its_sign": "too near zero to tell", "starting_places_with_no_like_atom_within_1_Å": "2 Si and 5 F", "net_moment_before_and_after_μB": [0.0, 1.0], "the_projectile's_place": "-1.36 -4.77 -1.39", "the_furthest_moves_of_over_1_Å": ["F from -2.40 0.46 -0.53 to -4.06 -2.80 0.56", "F from -2.96 -4.29 -0.22 to -3.40 -6.56 1.49", "F from -4.62 -0.41 0.35 to -2.04 -1.39 0.78", "F from -0.44 -1.37 -0.81 to -1.80 0.48 -1.41", "F from -2.54 -1.67 0.95 to -4.26 -0.27 0.27", "F from 0.38 0.60 0.98 to 0.99 2.45 0.56", "Si from -1.97 -5.40 -0.85 to -2.29 -6.49 0.34", "F from -1.41 -6.23 0.39 to -1.39 -7.80 0.58", "Si from 1.97 3.58 0.00 to 2.56 4.79 -0.14"]}, "starting_structure": {"about": "36 atoms at and beneath the first contact, relaxed in r²SCAN. All places are in Cartesian Å, with x and y from the aim, and z from the host's top. The line of flight crosses x = y = 0 at z = 2.95.", "cell": [[10.872, 10.872, 0.0], [-10.872, 10.872, 0.0], [0.0, 0.0, 24.9]], "r²SCAN_gap_on_these_k-points_eV": 1.62, "atoms": ["F 0.38 0.60 0.98", "F -2.54 -1.67 0.95", "F 3.35 3.50 0.78", "F 3.62 0.01 0.70", "F 1.20 4.84 0.59", "F 1.09 -2.90 0.53", "F -4.49 2.67 0.50", "F -1.41 4.64 0.39", "F 4.21 -2.55 0.37", "F -4.62 -0.41 0.35", "Si 1.97 3.58 0.00", "Si 1.03 1.49 -0.19", "Si -3.22 -0.88 -0.23", "F -2.96 -4.29 -0.22", "F -2.40 0.46 -0.53", "F 3.19 -4.66 -0.55", "Si 3.11 0.36 -0.78", "F -0.44 -1.37 -0.81", "Si -1.97 -5.40 -0.85", "Si 0.69 -2.52 -0.96", "Si -4.84 2.99 -1.02", "Si 4.85 1.30 -2.12", "Si -0.44 -4.18 -2.14", "Si 2.34 -1.38 -2.16", "Si -3.13 4.01 -2.23", "Si -3.62 -1.88 -2.29", "Si 0.19 1.79 -2.35", "Si 1.89 3.54 -2.37", "Si -4.59 -0.07 -3.47", "Si -1.69 2.68 -3.48", "Si -1.81 -2.81 -3.51", "Si 3.74 -2.72 -3.51", "Si 1.02 -0.02 -3.59", "Si 3.64 2.65 -3.61", "Si -0.45 -1.38 -4.83", "Si 2.35 1.28 -5.00"]}, "run_times": ["r²SCAN relaxation in VASP (176 atoms): 3,871 s on 32 vCPUs (AMD EPYC).", "single points of a free atom or molecule in VASP, in several spin states (r²SCAN) (1 atoms): 80 s on 16 vCPUs (AMD EPYC).", "a leg of a r²SCAN trajectory in VASP, 11 runs (177 atoms): 4,670 to 10,428 s each on 32 vCPUs (AMD EPYC).", "r²SCAN relaxation in VASP, after an impact (177 atoms): 11,166 s on 32 vCPUs (AMD EPYC).", "single points in VASP (r²SCAN, r²SCAN+rVV10, PBEsol, RPBE), 3 runs (176 to 177 atoms): 600 to 1,644 s each on 32 vCPUs (AMD EPYC, Intel Xeon).", "single points of a free atom or molecule in VASP, in several spin states (r²SCAN, r²SCAN+rVV10, PBEsol, RPBE) (1 atoms): 267 s on 16 vCPUs (AMD EPYC).", "single point in VASP (r²SCAN), 2 runs (176 to 177 atoms): 701 to 1,527 s each on 32 vCPUs (AMD EPYC).", "r²SCAN single point in VASP, with Bader's charges by critic2 (176 atoms): 1,008 s on 32 vCPUs (AMD EPYC).", "single points in VASP (r²SCAN, HSE06), 2 runs (176 to 177 atoms): 1,582 to 3,871 s each on 32 vCPUs (AMD EPYC).", "single points of a free atom or molecule in VASP, in several spin states (r²SCAN, HSE06) (1 atoms): 65 s on 16 vCPUs (AMD EPYC)."]}